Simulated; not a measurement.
{"formula": "CaIn2S4", "space_group": "Cccm", "property": "Seebeck coefficient against doping and temperature", "of": {"carriers": "electrons"}, "method": {"name": "Boltzmann equation at a constant relaxation time, on r²SCAN's bands with spin–orbit coupling", "program": "The DFT code and BoltzTraP2 26.3.1", "known_error": "In our only tests with gaps over 1 eV in r²SCAN, on three oxides and TiCoSb, whose gaps reach 2.2 eV, it fell short of all 14 measured coefficients, typically by a third. Our checks add no k-points between the lines that a note describes, so a value can occasionally be off by several times what they show, above all where many bands cross near an edge, as in a supercell."}, "notes": ["Each mass is that of one parabolic band with as many electrons and the same conductivity or Seebeck coefficient.", "The values without an axis are for grains of all orientations side by side.", "While one sign of carrier conducts, the coefficient depends on how the relaxation time changes with energy, and not on its length. The second set of values has scattering in proportion to the density of states, which in doped crystals missed measurements by more, nearly always falling short, and sometimes had the wrong sign.", "The highest power factor is sought among the dopings of 10¹⁷ to 10²¹ per cm³ that give the coefficient the carriers' own sign, and leave the Fermi level within 0.5 eV of the gap.", "Doping only moves the Fermi level in the static crystal's bands, which is crude at 10²¹ per cm³. Phonon drag and polarons are left out, and whether the crystal can be so doped or so heated isn't calculated.", "The remaining notes are on the crystal's structure and ground state.", "The gap in r²SCAN is typically 20 to 30% too narrow, by our tests."], "structure": {"cell": {"a": 6.544, "b": 10.208, "c": 10.259}, "sites": [["Ca", "4a", 0, 0, 0.25], ["In", "8l", 0.0036, 0.2813, 0], ["S", "8k", 0.25, 0.25, 0.1818], ["S", "8l", 0.2117, 0.9292, 0]], "relaxed_in": "r²SCAN", "starting_structure": "a calculated one from the Open Quantum Materials Database"}, "values": {"net_doping_per_cm3": [1e+18, 1e+19, 1e+20, 1e+21], "seebeck_coefficient_microvolt_per_K": {"300 K": [-528, -341, -181, -48], "600 K": [-647, -450, -258, -84], "900 K": [-694, -496, -300, -113]}, "seebeck_coefficient_with_scattering_by_density_of_states_microvolt_per_K": {"300 K": [-357, -169, -45, -39], "600 K": [-514, -318, -147, -66], "900 K": [-600, -403, -218, -86]}, "seebeck_coefficient_by_axis_microvolt_per_K": {"a": {"300 K": [-544, -355, -187, -49], "600 K": [-652, -454, -261, -84], "900 K": [-696, -497, -300, -112]}, "b": {"300 K": [-458, -275, -152, -81], "600 K": [-651, -455, -276, -121], "900 K": [-723, -525, -332, -146]}, "c": {"300 K": [-520, -333, -174, -27], "600 K": [-629, -431, -238, -59], "900 K": [-671, -473, -276, -89]}}, "conductivity_over_relaxation_time_1e18_per_ohm_m_s": {"300 K": [0.055, 0.53, 4.6, 32], "600 K": [0.04, 0.4, 3.8, 30], "900 K": [0.034, 0.34, 3.3, 28]}, "conductivity_over_relaxation_time_by_axis_1e18_per_ohm_m_s": {"a": {"300 K": [0.11, 1.1, 9.7, 71], "600 K": [0.086, 0.86, 8.3, 66], "900 K": [0.074, 0.74, 7.2, 61]}, "b": {"300 K": [0.021, 0.18, 1.1, 10], "600 K": [0.011, 0.11, 1.0, 11], "900 K": [0.011, 0.11, 1.0, 11]}, "c": {"300 K": [0.036, 0.34, 2.9, 16], "600 K": [0.024, 0.23, 2.2, 14], "900 K": [0.018, 0.18, 1.7, 12]}}, "fermi_level_above_the_conduction_band_bottom_eV": {"300 K": [-0.07, -0.01, 0.06, 0.21], "600 K": [-0.23, -0.11, 0.01, 0.2], "900 K": [-0.42, -0.24, -0.06, 0.18]}, "conductivity_mass_in_electron_masses": {"300 K": [0.51, 0.53, 0.61, 0.87], "600 K": [0.7, 0.7, 0.73, 0.93], "900 K": [0.82, 0.82, 0.84, 1.0]}, "seebeck_mass_in_electron_masses": {"300 K": [1.3, 1.4, 1.8, 1.6], "600 K": [1.6, 1.7, 1.7, 1.5], "900 K": [1.6, 1.6, 1.6, 1.4]}, "highest_power_factor_over_relaxation_time_1e10_W_per_m_K2_s": {"300 K": 16, "600 K": 32, "900 K": 43}, "doping_at_that_power_factor_per_cm3": {"300 K": 2e+20, "600 K": 3e+20, "900 K": 4e+20}, "seebeck_coefficient_at_that_power_factor_microvolt_per_K": {"300 K": -148, "600 K": -168, "900 K": -176}, "gap_of_these_bands_eV": 2.61}, "ground_state": {"method": "r²SCAN", "program": "dft", "energy_above_hull_meV_per_atom": 41, "magnetic_order": "none"}, "notes_on_the_results": {"notes": ["The bands have a gap of 2.61 eV, against a gap of 2.61 eV without spin–orbit coupling.", "Within 0.3 eV of their bottom, the conduction bands have minima at Γ (one valley) and at the zone-boundary point k = (0.5, 0.5, 0) (one valley, 0.06 eV higher). Here k is in the reciprocal axes of the conventional cell. Valleys with a barrier of under 15 meV between them count as one. Where two bands cross, the interpolation can make the crossing look like a valley.", "The sums count the calculated bands' states within 1.2 eV of the band edges, with BoltzTraP2's limit on the Fermi function's argument (fd._FD_XMAX) set to 60. For the second set, our script finds the mean squared velocity at each energy in bins of 0.005 meV, on up to eight randomly shifted k-meshes.", "BoltzTraP2 interpolated the bands from 643 k-points that symmetry leaves distinct, and misses further points near the edges by about 1 meV. The crystal's lattice planes lie up to 10.3 Å apart, so each k-point near a band edge was put on a line of 12 across the zone, at right angles to those planes. As a check, the sums were repeated with lines of half as many, and with a Fourier series that is smoother from one line to the next, each time with other random shifts. That changes the given tables of Seebeck coefficients and conductivities by 1% or less, with a coefficient's size taken as at least 86 μV/K and at most 500."]}, "run_times": {"this_property": ["r²SCAN+SOC single point with band energies, 3 runs (14 atoms, 32 k-points): from 12 s (bands at 26 k-points) to 3.8 min (bands at 196 k-points) on 16 vCPUs, summing to 4.7 min.", "r²SCAN+SOC single point with band energies, 2 runs (14 atoms, 32 k-points): 1.9 min (bands at 160 k-points) and 3.1 min (bands at 159 k-points) on 16 vCPUs (Intel Xeon).", "BoltzTraP2, band interpolation and Boltzmann transport, 3 runs (14 atoms, 13 bands): from 16 s (551 irreducible k-points) to 22 s (643 irreducible k-points) on 4 vCPUs (AMD EPYC), summing to 56 s.", "BoltzTraP2, band interpolation and search for valleys (14 atoms, 13 bands, 330 irreducible k-points): 2 s on 4 vCPUs (Intel Xeon).", "Together these used 2.6 vCPU-hours."]}}